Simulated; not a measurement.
{"formula": "LaAu2Zn2", "space_group": "P4/nmm", "property": "relaxed structure and formation energy", "method": {"name": "r²SCAN", "program": "our DFT code", "known_error": "On alloys and other crystals with few anions or none in our tests, it missed measured formation enthalpies by 0.05 eV per atom and volumes by 1.5% on average. Its competing phases and elements may have used any of our builds. Put on one zero, their energies agreed within 0.13 meV per atom in nine of ten, but about one magnetic run in fifty ended in another state."}, "notes": ["The values with spin–orbit coupling rest on a further run, with no atom moved. All the others leave it out. In our tests on six compounds, our DFT code and VASP differed by 0.01 eV per atom on average in the coupling's effect on the formation energy.", "The hull is built from a list of measured and predicted phases of these elements, in the same method. Most of those were relaxed by a learned potential and then loosely by DFT, which in a few left the potential's cell as it was.", "In our tests the cohesive energies of 22 transition metals missed by 0.4 eV per atom on average, and a compound carries its elements' errors in proportion.", "The states at the Fermi level are averaged over about 0.1 eV.", "A label such as Au1 counts that element's sites, in the structure's order.", "The formation energy is relative to double hcp La, fcc Au and hcp Zn."], "caution": "Some of these results are doubtful; see the notes after them.", "structure": {"origin_choice": 2, "cell": {"a": 4.523, "c": 10.113}, "sites": [["La", "2c", 0.25, 0.25, 0.2501], ["Au", "2a", 0.75, 0.25, 0], ["Au", "2c", 0.25, 0.25, 0.6265], ["Zn", "2b", 0.75, 0.25, 0.5], ["Zn", "2c", 0.25, 0.25, 0.8752]], "relaxed_in": "r²SCAN", "before_relaxation": {"source": "a calculated one, made by putting other elements into a structure from the Materials Project or the Crystallography Open Database and relaxing it with the learned potential PET-OMat", "space_group": "P4/nmm", "origin_choice": 2, "cell": {"a": 4.349, "c": 11.201}, "sites": [["La", "2c", 0.25, 0.25, 0.2485], ["Au", "2a", 0.75, 0.25, 0], ["Au", "2c", 0.25, 0.25, 0.638], ["Zn", "2b", 0.75, 0.25, 0.5], ["Zn", "2c", 0.25, 0.25, 0.8677]]}}, "values": {"formation_energy_eV_per_atom": -0.609, "energy_above_hull_meV_per_atom": 13, "cohesive_energy_eV_per_atom": 3.35, "band_gap_eV": 0.0, "states_at_fermi_level_per_eV_per_atom": 0.69, "unenhanced_sommerfeld_coefficient_mJ_per_K2_per_mol_of_atoms": 1.64, "density_g_per_cm3": 10.65, "volume_Å3_per_atom": 20.69, "magnetic_order": "none", "formation_energy_with_spin_orbit_eV_per_atom": -0.63, "band_gap_with_spin_orbit_eV": 0.0, "states_at_fermi_level_with_spin_orbit_per_eV_per_atom": 0.67, "dimensions_of_bonding": 3, "is_polar": false, "nearest_neighbours_Å": {"Au–Zn": 2.51, "La–Zn": 3.39}, "neighbours": {"La": "8 Zn (4 at 3.39 and 4 at 3.44 Å) and 8 Au (4 at 3.39 and 4 at 3.43 Å)", "Au1": "4 Zn at 2.59 Å, 4 Au at 3.20 Å and 4 La at 3.39 Å", "Au2": "5 Zn (1 at 2.51 and 4 at 2.60 Å) and 4 La at 3.43 Å", "Zn1": "4 Au at 2.60 Å, 4 Zn at 3.20 Å and 4 La at 3.39 Å", "Zn2": "5 Au (1 at 2.51 and 4 at 2.59 Å) and 4 La at 3.44 Å"}, "lowest_mixture_of_other_formulas": [{"formula": "La3Au5Zn6", "space_group": "Immm", "share_of_atoms": 0.688, "formation_energy_eV_per_atom": -0.622, "structure_is_by_analogy": true}, {"formula": "La2Au6Zn3", "space_group": "R-3c", "share_of_atoms": 0.27, "formation_energy_eV_per_atom": -0.661, "structure_is_by_analogy": true}, {"formula": "LaAu2Zn9", "space_group": "I4_1/amd", "share_of_atoms": 0.042, "formation_energy_eV_per_atom": -0.356, "structure_is_from": "Alexandria"}], "energy_above_that_mixture_meV_per_atom": 13}, "notes_on_the_results": {"notes": ["DFT reaches this structure both by itself and after a learned potential has taken the relaxation's first steps. No distortion of lower symmetry was looked for, except any that an order of spins or orbitals brings, so the crystal may be unstable against one.", "In a separate calculation of its elastic constants at 0 K, a strain lowered the structure's energy, so it came out mechanically unstable. These values are for it undistorted.", "Another structure of this formula, one from OQMD in space group I4/mmm, lies 13 meV per atom below the crystal. That structure has a formation energy of −0.622 eV per atom and 20.9 Å³ per atom, and is listed with 5 atoms in its primitive cell. On its own mesh of k-points, that structure's gap is zero in r²SCAN.", "No lower state came from starting with parallel or opposed spins."]}, "run_times": {"relaxation_and_ground_state": ["The learned potential PET-MAD, first guess at the structure, which DFT may not use (10 atoms): 10 s on 4 vCPUs (AMD EPYC).", "Our DFT code, r²SCAN single point, 9 runs (10 atoms): from 8 s (196 k-points, light settings) to 20 s (192 k-points, spin-polarised, light settings) on 4 vCPUs (AMD EPYC), summing to 2.1 min.", "Our DFT code, r²SCAN single point, 4 runs (20 atoms, spin-polarised, light settings): from 12 s (98 k-points) to 20 s (96 k-points) on 16 vCPUs (AMD EPYC), summing to 64 s.", "Our DFT code, r²SCAN relaxation, 4 runs (10 atoms): from 10 s (196 k-points, 6 steps) to 14 s (432 k-points, 5 steps) on 16 vCPUs (AMD EPYC), summing to 46 s.", "Our DFT code, r²SCAN relaxation (10 atoms, 72 k-points, 4 steps): 14 s on 4 vCPUs (AMD EPYC).", "Our DFT code, r²SCAN single point with band energies (10 atoms, 216 k-points, bands at 121 k-points): 7 s on 16 vCPUs (AMD EPYC).", "Our DFT code, r²SCAN single point with density of states (10 atoms, 147 k-points, 1,176-point k-mesh for the density of states): 8 s on 16 vCPUs (AMD EPYC).", "Our DFT code, r²SCAN+SOC single point with density of states (10 atoms, 147 k-points, 1,176-point k-mesh for the density of states): 26 s on 16 vCPUs (AMD EPYC).", "Together these used 50 vCPU-minutes."]}}